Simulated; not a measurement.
{"material": "amorphous Hf₃₅Te₆₅ oxide", "family": "optical oxide films and glasses", "design": {"base": "Te", "second": "Hf", "second_percent": 35, "third": null, "third_percent": 0, "fourth": null, "fourth_percent": 0}, "nominal_atomic_percent": {"Hf": 11.67, "O": 66.67, "Te": 21.67}, "method": "One cell of this glass, which learned potentials quenched from the melt and DFT then relaxed. One cell's values scatter about the glass's. Springs kept the hot anions from pairing. So fast a quench leaves more disorder than a real glass has, and the composition may really crystallise or unmix. VASP then calculated the cells in r²SCAN+rVV10 at one k-point, without spin. A cell counts as relaxed if no force is over 0.15 eV/Å. A learned potential proposes how the ions follow a strain or a field, and directions in which it slides are pinned. That can leave one cell's modulus a fifth too high. The moduli are Voigt's averages, an upper bound. Neighbours are counted within 1.32 times the cation's usual distance to its three nearest anions, and their means are over the cations. The mean bond length averages each kind of bond's median. The formation energy is from the elements' crystals and molecules, whose runs had their own cutoff and k-meshes, with no correction. The electrons' responses are plain r²SCAN's. The spectrum is of independent electrons on a finer mesh, with the empty bands raised by HSE06's shift. Tauc's line is fitted where α is 30,000 to 200,000 per cm, and no gap is given where it ends well below the cells' lowest transitions. The index is at 633 nm, from ε∞ in a finite field, with that spectrum's dispersion.", "check_against_measurements": {"summary": "Against measurements on dense films and bulk glasses of oxides and oxynitrides, this method's mean error, and its root-mean-square error in a change, were: density 1% low and 5% (45 cases); Young's modulus 18% low and 21% (29 cases); index 1% high and 3% (34 cases); dielectric constant κ 3% low and 37% (76 cases); Tauc gap 13% low and 23% (31 cases, and 1 with no value). Over amorphous materials of all sorts, they were 1% high and 2% for 50 bond lengths, and 1% high and 13% for 53 coordination numbers. No formation energy or thermal conductivity was compared.", "properties": {"density": {"bar": "met", "least_change_taken_as_resolved": "12%"}, "Young's modulus": {"bar": "missed, with an error in a change of 21% (23% among films), against a bar of 11% and 64% for predicting no change", "least_change_taken_as_resolved": "26%"}, "refractive index": {"bar": "missed, with an error in a change of 4.1% among films, against a bar of 3.5% and 19% for predicting no change", "least_change_taken_as_resolved": "7%"}, "dielectric constant κ": {"bar": "missed, with an error in a change of 37% (45% among films), against a bar of 15% and 90% for predicting no change", "least_change_taken_as_resolved": "57%"}, "Tauc gap": {"bar": "missed, with an error in a change of 23%, against a bar of 9% and 39% for predicting no change", "least_change_taken_as_resolved": "26%"}, "mean bond length": {"bar": "missed, with an error in a change of 2.7% among films, against a bar of 2% and 22% for predicting no change", "least_change_taken_as_resolved": "4%"}, "mean coordination number": {"bar": "missed, with an error in a change of 13% (15% among films), against a bar of 10% and 69% for predicting no change", "least_change_taken_as_resolved": "17%"}}}, "atoms_in_the_cell": {"Hf": 12, "O": 68, "Te": 22}, "density_g_per_cm3": 6.46, "youngs_modulus_gpa": 62.363, "mean_coordination": 4.824, "mean_bond_length_angstrom": 2.023, "formation_energy_ev_per_atom": -2.009, "static_dielectric_constant": 21.54, "refractive_index": 2.107, "tauc_gap_ev": 3.765, "bulk_modulus_gpa": 35.03, "shear_modulus_gpa": 25.914, "electronic_dielectric_constant": 4.221, "hse06_gap_between_levels_at_gamma_ev": 3.95, "failures": [], "structure_from_the_learned_potential": {"cubic_cell_side_angstrom": 11.581, "positions_angstrom": {"Hf": [[1.221, 7.746, 7.53], [1.635, 10.007, 9.799], [10.215, 8.75, 10.287], [3.555, 2.438, 7.57], [9.51, 6.772, 3.399], [2.792, 6.317, 10.608], [8.734, 2.75, 10.483], [8.676, 7.506, 6.611], [9.402, 1.235, 4.425], [4.133, 5.776, 7.492], [8.586, 5.904, 9.285], [10.999, 5.224, 11.499]], "O": [[3.886, 1.866, 5.574], [0.163, 9.811, 11.174], [8.204, 10.98, 4.411], [9.109, 5.403, 7.025], [5.504, 10.457, 5.177], [4.82, 2.505, 2.916], [11.015, 6.486, 1.961], [4.823, 7.571, 8.366], [9.86, 4.335, 9.845], [2.515, 6.599, 8.667], [0.401, 8.391, 9.184], [2.687, 6.847, 6.115], [1.396, 2.085, 6.757], [7.174, 6.588, 7.881], [11.144, 2.406, 4.58], [8.052, 1.728, 8.83], [2.059, 5.396, 2.577], [8.271, 5.852, 2.123], [0.592, 11.478, 8.95], [6.313, 9.477, 1.696], [9.394, 7.675, 8.545], [7.02, 8.641, 6.197], [10.593, 5.223, 4.421], [2.979, 10.645, 5.494], [8.641, 1.713, 2.629], [6.339, 4.884, 0.637], [1.078, 6.54, 0.173], [10.034, 7.723, 5.137], [9.332, 3.795, 0.712], [8.795, 9.181, 0.12], [0.903, 5.033, 9.965], [7.172, 4.113, 9.699], [10.86, 0.153, 5.715], [5.197, 6.169, 5.723], [7.333, 2.232, 0.304], [4.889, 3.95, 7.232], [2.025, 11.136, 2.877], [4.438, 7.089, 0.402], [5.754, 1.239, 7.338], [2.129, 2.672, 9.237], [5.563, 9.242, 10.525], [3.808, 8.936, 3.365], [9.285, 9.669, 6.544], [4.496, 5.243, 9.62], [8.728, 3.314, 4.857], [5.181, 10.23, 7.946], [9.844, 6.732, 10.825], [4.709, 2.337, 9.406], [0.429, 9.207, 6.397], [10.218, 1.397, 10.321], [2.57, 9.34, 7.934], [0.445, 3.749, 0.927], [0.247, 6.141, 6.671], [2.428, 4.374, 7.341], [2.759, 8.446, 10.781], [0.038, 9.135, 2.308], [0.917, 7.294, 4.102], [10.737, 0.079, 3.042], [8.266, 1.24, 6.208], [2.082, 2.912, 3.98], [3.133, 4.578, 0.101], [3.371, 10.954, 10.517], [9.559, 10.408, 9.302], [7.101, 6.881, 10.359], [5.676, 6.108, 2.949], [7.797, 6.558, 4.778], [8.675, 8.514, 2.812], [3.369, 0.475, 8.146]], "Te": [[8.118, 9.956, 1.712], [7.307, 10.61, 6.062], [4.771, 0.13, 9.318], [7.84, 3.247, 1.868], [1.195, 7.308, 2.079], [1.096, 1.37, 5.059], [6.021, 7.283, 4.491], [3.892, 10.726, 3.726], [10.691, 9.751, 5.202], [5.385, 3.823, 10.562], [10.382, 0.391, 8.688], [2.205, 3.768, 1.541], [7.175, 2.431, 7.278], [0.913, 3.816, 8.472], [4.031, 9.42, 6.642], [6.491, 8.146, 9.019], [4.003, 3.288, 4.343], [6.655, 6.59, 1.3], [1.371, 5.771, 5.142], [0.404, 10.94, 1.836], [4.281, 9.018, 0.309], [10.067, 4.145, 5.888]]}}, "structure_relaxed_by_dft": {"cubic_cell_side_angstrom": 11.577, "positions_angstrom": {"Hf": [[1.208, 7.722, 7.536], [1.641, 10.012, 9.789], [10.22, 8.736, 10.289], [3.572, 2.427, 7.576], [9.496, 6.771, 3.396], [2.787, 6.333, 10.6], [8.724, 2.747, 10.458], [8.674, 7.506, 6.608], [9.397, 1.233, 4.429], [4.148, 5.78, 7.484], [8.585, 5.9, 9.284], [10.991, 5.217, 11.492]], "O": [[3.898, 1.866, 5.584], [0.178, 9.804, 11.163], [8.23, 10.958, 4.436], [9.115, 5.394, 7.02], [5.507, 10.522, 5.195], [4.821, 2.449, 2.941], [11.008, 6.49, 1.963], [4.837, 7.555, 8.38], [9.859, 4.328, 9.842], [2.523, 6.607, 8.655], [0.408, 8.379, 9.191], [2.68, 6.853, 6.102], [1.419, 2.078, 6.753], [7.182, 6.61, 7.877], [11.151, 2.392, 4.605], [8.059, 1.77, 8.774], [2.039, 5.409, 2.563], [8.269, 5.84, 2.106], [0.572, 11.454, 8.92], [6.301, 9.561, 1.63], [9.42, 7.656, 8.536], [7.01, 8.642, 6.168], [10.57, 5.22, 4.406], [2.979, 10.654, 5.5], [8.676, 1.719, 2.617], [6.336, 4.896, 0.623], [1.062, 6.562, 0.167], [10.029, 7.724, 5.121], [9.332, 3.792, 0.703], [8.796, 9.167, 0.131], [0.904, 5.047, 9.949], [7.158, 4.11, 9.715], [10.831, 0.14, 5.739], [5.193, 6.204, 5.716], [7.352, 2.215, 0.306], [4.895, 3.952, 7.214], [2.014, 11.024, 2.847], [4.436, 7.094, 0.397], [5.733, 1.267, 7.36], [2.147, 2.687, 9.252], [5.53, 9.227, 10.507], [3.864, 8.92, 3.439], [9.288, 9.647, 6.556], [4.483, 5.224, 9.617], [8.745, 3.314, 4.88], [5.141, 10.228, 7.962], [9.832, 6.722, 10.823], [4.716, 2.357, 9.415], [0.413, 9.192, 6.416], [10.208, 1.387, 10.277], [2.557, 9.332, 7.918], [0.454, 3.773, 0.929], [0.25, 6.128, 6.641], [2.437, 4.373, 7.354], [2.758, 8.454, 10.788], [11.555, 9.108, 2.249], [0.919, 7.302, 4.085], [10.747, 0.05, 3.085], [8.194, 1.245, 6.164], [2.096, 2.882, 3.995], [3.118, 4.614, 0.122], [3.379, 10.947, 10.514], [9.557, 10.394, 9.31], [7.108, 6.908, 10.347], [5.687, 6.088, 2.961], [7.794, 6.534, 4.786], [8.584, 8.478, 2.793], [3.377, 0.478, 8.177]], "Te": [[8.116, 9.951, 1.706], [7.295, 10.602, 6.066], [4.779, 0.106, 9.331], [7.86, 3.233, 1.855], [1.171, 7.336, 2.056], [1.104, 1.362, 5.066], [6.036, 7.282, 4.481], [3.904, 10.714, 3.739], [10.686, 9.754, 5.226], [5.366, 3.813, 10.566], [10.366, 0.366, 8.667], [2.204, 3.794, 1.541], [7.151, 2.448, 7.242], [0.932, 3.811, 8.474], [4.009, 9.435, 6.646], [6.491, 8.155, 9.017], [4.005, 3.265, 4.345], [6.65, 6.575, 1.314], [1.384, 5.792, 5.114], [0.381, 10.927, 1.84], [4.286, 9.014, 0.313], [10.081, 4.16, 5.883]]}}, "run_times": ["melt and quench on the learned potential PET-MAD-S 1.6 (with VASP's single points, to correct its pressure), 6 runs (99 to 102 atoms): 7,448 to 8,954 s each on 4 vCPUs (AMD EPYC).", "r²SCAN+rVV10 relaxation in VASP, 6 runs (99 to 102 atoms): 365 to 1,211 s each on 16 vCPUs (AMD EPYC, Intel Xeon).", "r²SCAN response to a field in VASP, 4 runs (99 to 102 atoms): 797 to 2,673 s each on 16 vCPUs (AMD EPYC, Intel Xeon).", "r²SCAN+rVV10 force constants in VASP, 4 runs (99 to 102 atoms): 390 to 712 s each on 16 vCPUs (AMD EPYC, Intel Xeon).", "r²SCAN+rVV10 elastic constants in VASP, 6 runs (99 to 102 atoms): 799 to 1,484 s each on 16 vCPUs (AMD EPYC, Intel Xeon).", "HSE06 levels in VASP, 4 runs (99 to 102 atoms): 180 to 331 s each on 16 vCPUs (AMD EPYC, Intel Xeon).", "r²SCAN optical spectrum in VASP, 4 runs (99 to 102 atoms): 568 to 1,104 s each on 16 vCPUs (AMD EPYC)."]}